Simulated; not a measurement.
{"formula": "NiSn2F6", "space_group": "C2/c", "property": "magnetic ordering temperature, exchange couplings and magnons", "method": {"name": "r²SCAN+U (U = 2.4 eV on Ni) fit to collinear orders' energies, with a classical Monte Carlo", "program": "The DFT code and UppASD 6.0.2", "known_error": "On oxides and fluorides with a U it was mostly too low, and came within a quarter of the measured ordering temperature for 7 of 9 in our first test but only 1 of 11 in a second, where it gave 0.1 to 2 times the measured one, and it was far too high for a ferromagnetic iodide."}, "notes": ["The couplings are from the energies of collinear orders, with the relaxed crystal held. 14 runs were made, in cells of up to 36 atoms. The k-meshes have 16 to 36 points.", "The magnons are from linear spin-wave theory without anisotropy.", "The Curie–Weiss temperature is much rougher than an ordering temperature, and can have the wrong sign where couplings compete.", "A coupling's neighbours are the number of such pairs that an atom of its first site has, on average.", "With the same couplings, quantum spins S would have mean-field and Curie–Weiss temperatures (S + 1)/S times as large as these classical ones.", "With a U the couplings and magnons may still be too strong. Classical spins order too low, which can hide that in the temperature.", "The values leave out spin–orbit coupling.", "The remaining notes are on the crystal's structure and ground state.", "In our tests on five chlorides and bromides, the gap in r²SCAN with a U was up to 1.5 eV too narrow. We have tested no fluoride, whose gap may be several eV too narrow.", "r²SCAN+U can choose the wrong magnetic order, or give one to a crystal that really has none."], "values": {"neel_temperature_K": 1.9, "mean_field_temperature_K": 3.1, "curie_weiss_temperature_K": -2.8, "model_keeps_the_order": true, "magnon_bandwidth_meV": 0.89, "fastest_magnon_speed_km_per_s": 0.38, "slowest_magnon_speed_km_per_s": 0.17, "mean_spins_with_what_they_induce_μB": {"Ni": 2.0}, "chief_couplings": [{"pair": "Ni–Ni", "distance_Å": 3.12, "neighbours": 2, "spins": "opposed", "J_meV": -0.27}, {"pair": "Ni–Ni", "distance_Å": 5.41, "neighbours": 2, "spins": "parallel", "J_meV": -0.02}, {"pair": "Ni–Ni", "distance_Å": 6.41, "neighbours": 2, "spins": "opposed", "J_meV": -0.13}, {"pair": "Ni–Ni", "distance_Å": 7.38, "neighbours": 2, "spins": "opposed", "J_meV": 0.02}, {"pair": "Ni–Ni", "distance_Å": 7.48, "neighbours": 4, "spins": "parallel", "J_meV": 0.02}]}, "structure": {"cell": {"a": 9.562, "b": 11.498, "c": 5.409, "beta": 105.03}, "sites": [["Ni", "4e", 0, 0.0676, 0.25], ["Sn", "8f", 0.157, 0.3727, 0.1206], ["F", "8f", 0.0957, 0.389, 0.4669], ["F", "8f", 0.118, 0.0561, 0.6174], ["F", "8f", 0.1282, 0.1933, 0.175]], "relaxed_in": "r²SCAN+U (U = 2.4 eV on Ni)", "starting_structure": "a calculated one from the Alexandria database"}, "ground_state": {"method": "r²SCAN+U", "program": "dft", "energy_above_hull_meV_per_atom": 78, "magnetic_order": "antiferromagnetic"}, "notes_on_the_results": {"notes": ["They are fitted to E = −Σ J e·e over pairs of unit vectors, so a positive J favours parallel spins. There are 5 couplings, out to 7.5 Å, which take in those of longer bonds. The fit misses the energies by 0.00 meV per spin, where those energies span 0.77 meV per spin.", "All of one atom's couplings add up to: Ni +0.81 meV. In such a sum each counts as positive where it favours this order. In the model, parallel spins lie 0.77 meV per spin above this order, with the structure held.", "In the model this order is stable against every small turn, so no spiral, canting or other order lies lower."]}, "run_times": {"this_property": ["r²SCAN+U single point, 2 runs (18 atoms, 36 k-points, spin-polarised): 28 to 42 s each on 4 vCPUs (AMD EPYC).", "r²SCAN+U single point, 12 runs (36 atoms, spin-polarised): from 12 s (16 k-points) to 21 s (24 k-points) on 16 vCPUs (AMD EPYC), summing to 3.2 min.", "UppASD, classical Heisenberg Monte Carlo temperature scan with the model's ground state and spin waves (2 spins and 12 couplings per cell, supercells of some thousands of spins): 13 s on 16 vCPUs (Intel Xeon).", "Together these used 60 vCPU-minutes."]}}